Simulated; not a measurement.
{"formula": "LiEuAsS3", "space_group": "P2_1/c", "property": "electric field gradients and quadrupole couplings", "method": {"name": "r²SCAN", "program": "dft", "known_error": "In our tests on 74 crystals, none a known magnet or with a U, 83 quadrupole couplings lay typically 10% from the measured ones, but small ones can be far off, and in four salts with nearly degenerate d orbitals Fe's Mössbauer splittings were mostly 1.6 to 3 times too large."}, "notes": ["The gradients are for atoms at rest. Vzz is the tensor's principal value of largest size. A coupling is the size of eQVzz/h, for the isotope's tabulated quadrupole moment Q (Stone, IAEA, INDC(NDS)-0833, 2021). A site's number counts its element's sites in the structure's order.", "Spin–orbit coupling is left out, which can move the gradients at and beside Eu. In our tests it moved some heavy elements' by next to nothing, and Bi's in Bi₂Se₃ by over half.", "We haven't compared a gradient at Eu with measurement, so the known error doesn't cover it.", "The gradients are those of the magnetic state, whose order, uneven filling of the orbitals or slight distortion can give a site a gradient or an asymmetry that the structure's symmetry forbids. Where it makes a site's atoms differ, the largest is given. An NQR line leaves out the hyperfine field of that order, which would split it.", "The remaining notes are on the crystal's structure and ground state.", "r²SCAN can make the volume of a compound of divalent Eu 5% too small.", "r²SCAN can choose the wrong magnetic order in a metal."], "caution": "Some of these results are doubtful; see the notes after them.", "values": {"sites": {"Li": {"Vzz_1e21_V_per_m2": -0.13, "asymmetry": 0.94, "isotope": "7Li", "quadrupole_coupling_size_MHz": 0.129, "highest_NQR_line_MHz": 0.073}, "Eu": {"Vzz_1e21_V_per_m2": 2.83, "asymmetry": 0.3, "isotope": "151Eu", "quadrupole_coupling_size_MHz": 61.9, "highest_NQR_line_MHz": 18.3}, "As": {"Vzz_1e21_V_per_m2": -18.4, "asymmetry": 0.25, "Vzz_axis": "at 51° to its shortest bond (to S)", "isotope": "75As", "quadrupole_coupling_size_MHz": 138, "highest_NQR_line_MHz": 69.9}, "S1": {"Vzz_1e21_V_per_m2": 16.1, "asymmetry": 0.18, "isotope": "33S", "quadrupole_coupling_size_MHz": 27.1, "highest_NQR_line_MHz": 13.6}, "S2": {"Vzz_1e21_V_per_m2": 17.0, "asymmetry": 0.07, "isotope": "33S", "quadrupole_coupling_size_MHz": 28.5, "highest_NQR_line_MHz": 14.3}, "S3": {"Vzz_1e21_V_per_m2": 16.3, "asymmetry": 0.17, "isotope": "33S", "quadrupole_coupling_size_MHz": 27.3, "highest_NQR_line_MHz": 13.7}}}, "structure": {"cell": {"a": 5.705, "b": 13.14, "c": 7.166, "beta": 104.78}, "sites": [["Li", "4e", 0.2113, 0.2069, 0.4304], ["Eu", "4e", 0.1718, 0.5803, 0.7657], ["As", "4e", 0.3766, 0.5966, 0.3346], ["S", "4e", 0.2149, 0.1275, 0.116], ["S", "4e", 0.2428, 0.7148, 0.106], ["S", "4e", 0.3019, 0.045, 0.6433]], "relaxed_in": "r²SCAN", "starting_structure": "a measured one from the Crystallography Open Database"}, "ground_state": {"method": "r²SCAN", "program": "dft", "energy_above_hull_meV_per_atom": 25, "magnetic_order": "ferromagnetic", "kind_of_order_is_decided_in_this_method": false}, "notes_on_the_results": {"notes": ["By Löwdin's projections, As's p orbital along the axis of Vzz holds 1.12 electrons, and the two across it 0.83 each on average. These counts move charge from anions to cations, so they compare only between sites with like neighbours, and to about 0.03 electron. In our tests such counts followed large changes of a gradient, but not always those of about 10%.", "At Li, Eu, S1, S2 and S3, a coarser mesh of k-points may change the gradient by up to a quarter, or by 0.04 × 10²¹ V/m² where it is small.", "Where the asymmetry is near 1, Vzz's sign and axis say little.", "The remaining notes are on the crystal's structure and ground state.", "The magnetic order is undecided, since the lowest states are too close to rank with confidence.", "r²SCAN puts europium's filled 4f states too high, which often closes a gap, and then makes its magnetic order unreliable. In that functional the crystal's electrons nearly fill whole bands, so the real one may well be a semiconductor."]}, "run_times": {"this_property": ["r²SCAN single point with electric field gradients, 2 runs (24 atoms, spin-polarised): 87 s (180 k-points) and 3.6 min (384 k-points) on 16 vCPUs (AMD EPYC).", "r²SCAN single point (24 atoms, 192 k-points, spin-polarised): 2.4 min on 16 vCPUs (AMD EPYC).", "Together these used 2.0 vCPU-hours."]}}